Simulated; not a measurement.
{"formula": "CaAgAu2Ga", "space_group": "I-4m2", "property": "relaxed structure and formation energy", "method": {"name": "r²SCAN", "program": "dft", "known_error": "On alloys and other crystals with few anions or none in our tests, it missed measured formation enthalpies by 0.05 eV per atom and volumes by 1.5% on average. Its competing phases and elements may have used any of our builds. Put on one zero, their energies agreed within 0.13 meV per atom in nine of ten, but about one magnetic run in fifty ended in another state."}, "notes": ["A learned potential took the relaxation's first steps, and DFT finished it. No distortion of lower symmetry was looked for, except any that an order of spins or orbitals brings, so the crystal may be unstable against one.", "The values with spin–orbit coupling rest on a further run, with no atom moved. All the others leave it out.", "The hull is built from a list of measured and predicted phases of these elements, in the same method. Most of those were relaxed by a learned potential and then loosely by DFT, which in a few left the potential's cell as it was.", "In our tests the cohesive energies of 22 transition metals missed by 0.4 eV per atom on average, and a compound carries its elements' errors in proportion.", "The states at the Fermi level are averaged over about 0.1 eV.", "The formation energy is relative to fcc Ca, fcc Ag, fcc Au and α-Ga.", "Our list of phases has no other structure of this formula, so none was compared."], "structure": {"cell": {"a": 4.031, "c": 12.863}, "sites": [["Ca", "2a", 0, 0, 0], ["Ag", "2c", 0, 0.5, 0.25], ["Au", "4e", 0, 0, 0.3948], ["Ga", "2d", 0, 0.5, 0.75]], "relaxed_in": "r²SCAN", "before_relaxation": {"source": "a calculated one from the Alexandria database", "space_group": "I-4m2", "cell": {"a": 4.054, "c": 13.126}, "sites": [["Ca", "2a", 0, 0, 0], ["Ag", "2c", 0, 0.5, 0.25], ["Au", "4e", 0, 0, 0.3961], ["Ga", "2d", 0, 0.5, 0.75]]}}, "values": {"formation_energy_eV_per_atom": -0.467, "energy_above_hull_meV_per_atom": 79, "cohesive_energy_eV_per_atom": 3.39, "band_gap_eV": 0.0, "states_at_fermi_level_per_eV_per_atom": 0.34, "unenhanced_sommerfeld_coefficient_mJ_per_K2_per_mol_of_atoms": 0.81, "density_g_per_cm3": 9.72, "volume_Å3_per_atom": 20.9, "magnetic_order": "none", "formation_energy_with_spin_orbit_eV_per_atom": -0.474, "band_gap_with_spin_orbit_eV": 0.0, "states_at_fermi_level_with_spin_orbit_per_eV_per_atom": 0.35, "dimensions_of_bonding": 3, "is_polar": false, "nearest_neighbours_Å": {"Au–Au": 2.71, "Ag–Au": 2.74, "Au–Ga": 2.74, "Ca–Au": 3.16}, "neighbours": {"Ca": "8 Au at 3.16 Å [distorted cube]", "Ag": "4 Au at 2.74 Å and 4 Ga at 2.85 Å", "Au": "1 Au at 2.71 Å, 2 Ag at 2.74 Å, 2 Ga at 2.74 Å and 4 Ca at 3.16 Å", "Ga": "4 Au at 2.74 Å and 4 Ag at 2.85 Å"}, "shortest_distances_of_other_pairs_Å": {"Ca–Ag": 3.8, "Ca–Ga": 3.8}, "lowest_mixture_of_other_formulas": [{"formula": "CaAu2Ga", "space_group": "Pnma", "share_of_atoms": 0.8, "formation_energy_eV_per_atom": -0.683, "structure_is_from": "OQMD"}, {"formula": "Ag", "share_of_atoms": 0.2}], "energy_above_that_mixture_meV_per_atom": 79}, "notes_on_the_results": {"notes": ["No lower state came from starting with parallel spins."]}, "run_times": {"relaxation_and_ground_state": ["The learned potential PET-MAD, first guess at the structure, which DFT may not use (5 atoms): 10 s on 4 vCPUs (AMD EPYC).", "r²SCAN single point, 5 runs (5 atoms): from 7 s (288 k-points, light settings) to 14 s (864 k-points) on 4 vCPUs, summing to 51 s.", "r²SCAN relaxation (5 atoms, 400 k-points, 4 steps): 18 s on 4 vCPUs (AMD EPYC).", "r²SCAN single point with band energies (5 atoms, 400 k-points, bands at 184 k-points): 21 s on 4 vCPUs (Intel Xeon).", "r²SCAN single point with density of states (5 atoms, 243 k-points, 1,944-point k-mesh for the density of states): 22 s on 4 vCPUs (Intel Xeon).", "r²SCAN+SOC single point with density of states (5 atoms, 243 k-points, 1,944-point k-mesh for the density of states): 22 s on 16 vCPUs (AMD EPYC).", "Together these used 14 vCPU-minutes."]}}